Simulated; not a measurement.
{"formula": "Pt2Ga2O7", "space_group": "Fd-3m", "property": "electric field gradients and quadrupole couplings", "method": {"name": "r²SCAN", "program": "dft", "known_error": "In our tests on 74 crystals, 83 quadrupole couplings of various elements lay typically 10% from the measured ones, and within 25% four times in five, though small ones can be far off."}, "notes": ["The gradients are for atoms at rest. Vzz is the tensor's principal value of largest size. A coupling is the size of eQVzz/h, for the isotope's tabulated quadrupole moment Q (Stone, IAEA, INDC(NDS)-0833, 2021). A site's number counts its element's sites in the structure's order.", "Spin–orbit coupling is left out, which can move the gradients at and beside Pt. In our tests it moved some heavy elements' by next to nothing, and Bi's in Bi₂Se₃ by over half.", "The remaining notes are on the crystal's structure and ground state.", "In our tests on compounds of Rh, Ir, Pd, Pt or Au with oxygen or a halogen, the gap in r²SCAN was typically 30 to 50% narrower than HSE06's, which may itself be too wide."], "structure": {"origin_choice": 2, "cell": {"a": 9.664}, "sites": [["Pt", "16c", 0, 0, 0], ["Ga", "16d", 0.5, 0.5, 0.5], ["O", "8b", 0.375, 0.375, 0.375], ["O", "48f", 0.3523, 0.125, 0.125]], "relaxed_in": "r²SCAN", "starting_structure": "a calculated one from the Alexandria database"}, "values": {"sites": {"Pt": {"Vzz_1e21_V_per_m2": null}, "Ga": {"Vzz_1e21_V_per_m2": -3.97, "asymmetry": 0.0, "Vzz_axis": "along ⟨111⟩ (towards a neighbouring O)", "isotope": "69Ga", "quadrupole_coupling_size_MHz": 16.4, "highest_NQR_line_MHz": 8.2}, "O1": {"Vzz_1e21_V_per_m2": 0.0}, "O2": {"Vzz_1e21_V_per_m2": -9.78, "asymmetry": 0.56, "isotope": "17O", "quadrupole_coupling_size_MHz": 6.06, "highest_NQR_line_MHz": 1.72}}}, "ground_state": {"method": "r²SCAN", "program": "dft", "energy_above_hull_meV_per_atom": 107, "magnetic_order": "none"}, "notes_on_the_results": {"notes": ["In 10²¹ V/m², Vzz comes out as +3.98 (asymmetry 0.00) at Pt. That isn't given as a value, since it's what is left of large parts that cancel, on which our codes have disagreed.", "Among the atoms of Ga, Vzz lies along 4 different directions.", "By Löwdin's projections, Ga's p orbital along the axis of Vzz holds 0.42 electrons, and the two across it 0.42 each on average. These counts move charge from anions to cations, so they compare only between sites with like neighbours, and to about 0.03 electron. In our tests an imbalance of under 0.2 electron followed the gradient poorly."]}, "run_times": {"this_property": ["r²SCAN single point with electric field gradients (22 atoms, 6×6×6 k-mesh): 14 s on 4 vCPUs (Intel Xeon).", "r²SCAN single point (22 atoms, 6×6×6 k-mesh): 31 s on 4 vCPUs (Intel Xeon).", "Together these used 3.0 vCPU-minutes."]}}